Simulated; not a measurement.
{"fragment": "PH2", "formula": "PH2", "face": "CsCl-type RuSi(110)", "about": "Part of a network of reactions for the thermal atomic layer deposition of RuSi on itself. The slab was cut from the crystal at rev-vdW-DF2's lattice (a = 2.931 Å), and is 6.3 Å thick, with its lowest 50% of atoms held and Ru and Si outermost. In rev-vdW-DF2 it had the lowest surface energy of 8 endings of 5 low-index faces that aren't polar, each in its smallest cell, at chemical potentials midway between those of the film's equilibria with its two neighbouring solids. In rev-vdW-DF2's tests of this slab with Cl, CO and an adatom, a finer k-mesh than the energies' moved an energy of adsorption by up to 0.03 eV (1.5%), a wider cell (where the site was the same) by 0.02 eV (1.1%), and more held layers by 0.04 eV (2.2%), where the percentages are of those energies' mean size. The film is taken to be this form of the crystal, though it may grow in another, or be amorphous.", "method": "Plane-wave PAW DFT. rev-vdW-DF2 made the structures and vibrations, from starts that learned potentials proposed, and r²SCAN+rVV10, optB88-vdW and RPBE are single points on those structures. optB88-vdW is close kin to rev-vdW-DF2, so their agreement shows little, and RPBE has no dispersion, so it binds large fragments too weakly. A star marks what is adsorbed. Each fragment is alone in its cell on a clean face, where a film that grows is crowded and rough. Energies are electronic, with no zero-point energy unless they say so. The slab is Ru32Si32, with its lowest 32 atoms held, in a cell of 0.97 nm² by 22.5 Å, with a dipole correction. Its k-mesh is 2×2 shifted for structures and 3×3 for energies, which are extrapolated from a Gaussian smearing of 0.2 eV. Each energy had a search for lower electronic states. rev-vdW-DF2's also tested for a magnet, and the other methods have spin only where it found one. Free molecules and solids were relaxed in rev-vdW-DF2 too, in cells and meshes of their own, and each method has one cutoff for them and the slab. Atoms count as bonded within 1.22 times the sum of their covalent radii plus 0.1 Å, and hollows of different stacking aren't told apart. Wavenumbers are with the slab held still, so by the reduced mass the stretch of a bond to one of its atoms is too low, by up to about half where that atom is much the lighter.", "search": "The learned potential PET-MAD relaxed 32 starts, which were made by docking it at random sites. It then tried 16 changes to the lowest. Another learned potential relaxed 96 more starts. DFT relaxed 2 of the proposed structures.", "known_errors": ["Against 9 binding energies of H, O and small molecules on Ru, Rh and Ir, derived from measurements, the mean absolute error was 0.33 eV (29% of the mean size) in rev-vdW-DF2, 0.49 (43%) in r²SCAN+rVV10, 0.33 (29%) in optB88-vdW and 0.29 (25%) in RPBE. In rev-vdW-DF2, all of them were too strong. RPBE's error is mostly that of NH₃ and two alkanes, which it binds too weakly or not at all. In rev-vdW-DF2, 7 differences between them of over 0.2 eV (0.61 on average) were 25% off, and 100% had the right sign. So rev-vdW-DF2 missed our pass mark (0.2 eV and 25%, with differences under 50% off and 85% right in sign). Trends between faces are barely tested. No measured case had a halogen, a precursor or a large ligand, or was on Mo or a compound.", "A random 75 early fragments were searched again, about three times as hard and from another seed. In rev-vdW-DF2 that found a state over 0.1 eV lower (3% of a mean formation energy) in 6 of them, by at most 0.8 eV. The larger ones among them had had about 50 to 65 starts on PET-MAD, where later ones have 112."], "formation_energy_eV": {"reaction": "PH3(g) → PH2* + 0.5 H2(g)", "rev-vdW-DF2": -1.4, "r²SCAN+rVV10": -1.5, "optB88-vdW": -1.3, "RPBE": -0.87, "range": "0.63 eV, 50% of their mean size (0.20 eV without RPBE)", "signs": "agree"}, "in_rev-vdW-DF2": {"bonded": "P to 2 Ru", "bonds_to_the_slab_Å": {"P1–Ru(s)": [2.37, 2.37]}, "own_bonds_Å": {"P1–H2": 1.43, "P1–H3": 1.43}, "bader_charge_e": -0.06, "bader_charges_e": {"P1": 0.84, "H2": -0.45, "H3": -0.45}, "work_function_eV": {"clean": 5.14, "with_it": 4.85}, "d_band_centre_of_the_bonded_atoms_when_clean_eV": -1.33, "largest_move_of_a_slab_atom_Å": 0.15, "wavenumbers_cm-1": "118 210 313 516 525 558 1083 2295 2312", "poses_and_their_eV_above_it_on_the_structures_mesh": [["P to 2 Ru", 0.0], ["P to 2 Ru and 1 Si; H to 1 Ru", 0.46]], "structure_Å": "P1 0.00 0.00 1.86; H2 -0.89 0.63 2.78; H3 0.88 -0.63 2.78; Ru(s) -0.82 -1.16 -0.04; Ru(s) 0.82 1.16 -0.04"}, "run_times": ["a search for a fragment's poses with the learned potential PET-MAD (67 atoms): 91 s on 16 vCPUs (Intel Xeon).", "relaxations with a learned potential, and not DFT (67 atoms): 18 s on one shared H100.", "rev-vdW-DF2 relaxation of a slab, 3 runs (64 to 67 atoms): 22 to 63 s each on 16 vCPUs (AMD EPYC, Intel Xeon).", "rev-vdW-DF2 single point on a slab, with a search for lower electronic states, 3 runs (64 to 67 atoms): 13 to 172 s each on 16 vCPUs (AMD EPYC).", "r²SCAN+rVV10 single point on a slab, with a search for lower electronic states, 2 runs (64 to 67 atoms): 57 to 1,439 s each on 16 vCPUs (AMD EPYC, Intel Xeon).", "optB88-vdW single point on a slab, with a search for lower electronic states, 2 runs (64 to 67 atoms): 25 to 35 s each on 16 vCPUs (AMD EPYC).", "RPBE single point on a slab, with a search for lower electronic states, 2 runs (64 to 67 atoms): 15 to 65 s each on 16 vCPUs (AMD EPYC, Intel Xeon).", "rev-vdW-DF2 force constants of an adsorbate by finite differences in the DFT code (67 atoms): 152 s on 16 vCPUs (AMD EPYC)."]}